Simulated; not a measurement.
{"formula": "UB2", "space_group": "P6/mmm", "property": "Bader charges", "method": {"name": "r²SCAN, with Bader's analysis of the density", "program": "our DFT code", "known_error": "In our tests on over 100 crystals, our DFT code's and VASP's mean charges of an element differed by 0.01 e in the median, and by about 0.3 e at most, in perchlorates, where our DFT code's match a calculation with all the electrons."}, "notes": ["A Bader charge is not an oxidation state: in a salt it's usually smaller, and in an alloy it also counts how the atoms share the space.", "Our own script averages the atoms' charges, and gives any maximum of the density on a bond between two like atoms of a non-metal or metalloid to those atoms.", "Electrons between the atoms, as in an electride, count as an atom's unless the density has a maximum there.", "The values leave out spin–orbit coupling.", "The remaining notes are on the crystal's structure and ground state.", "A partly filled 5f shell has several states in r²SCAN, and a calculation can end in one that is up to 0.1 eV per atom above the lowest, with another gap and another ranking of the magnetic orders. In our tests, r²SCAN's volumes for metals with moments on uranium ran from 4% too small to 7% too large.", "DFT can miss strong correlation in the 5f bands of uranium, so the real states at the Fermi level may be quite different.", "r²SCAN can give a metal moments that are too large, or that the real one lacks, and can choose the wrong order."], "caution": "The crystal's structure or ground state is in some doubt; see the notes after the results.", "structure": {"cell": {"a": 3.086, "c": 4.054}, "sites": [["U", "1a", 0, 0, 0], ["B", "2d", "1/3", "2/3", 0.5]], "relaxed_in": "r²SCAN", "starting_structure": "a measured one from the Crystallography Open Database"}, "values": {"mean_charges_e": {"U": 1.18, "B": -0.59}, "mean_basin_volumes_Å3": {"U": 16.9, "B": 8.3}}, "ground_state": {"method": "r²SCAN", "program": "our DFT code", "energy_above_hull_meV_per_atom": 0, "magnetic_order": "ferromagnetic", "kind_of_order_is_decided_in_this_method": false}, "notes_on_the_results": {"notes": ["The remaining notes are on the crystal's structure and ground state.", "The ground state's moments on uranium are the spins alone, without the orbital moments that spin–orbit coupling brings. The real moments on uranium, and their order, may be quite different, and in many such metals they vanish.", "The magnetic order is undecided, since the lowest states are too close to rank with confidence.", "Spin–orbit coupling takes the ground state's density of states at the Fermi level from 0.66 to 0.96 per eV per atom. So large a change may come from a sharp peak, and is then unreliable."]}, "run_times": {"this_property": ["Our DFT code, r²SCAN single point with Bader charges (3 atoms, 7,744 k-points, spin-polarised): 39 s on 4 vCPUs (AMD EPYC)."]}}